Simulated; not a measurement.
{"formula": "BaPdF6", "space_group": "R-3", "property": "Bader charges", "method": {"name": "r²SCAN, with Bader's analysis of the density", "program": "our DFT code", "known_error": "In our tests on over 100 crystals, our DFT code's and VASP's mean charges of an element differed by 0.01 e in the median, and by about 0.3 e at most, in perchlorates, where our DFT code's match a calculation with all the electrons."}, "notes": ["A Bader charge is not an oxidation state: in a salt it's usually smaller, and in an alloy it also counts how the atoms share the space.", "Our own script averages the atoms' charges, and gives any maximum of the density on a bond between two like atoms of a non-metal or metalloid to those atoms.", "The remaining notes are on the crystal's structure and ground state.", "In our tests on compounds of Rh, Ir, Pd, Pt or Au with oxygen or a halogen, the gap in r²SCAN was typically 30 to 50% narrower than HSE06's, which may itself be too wide."], "structure": {"cell": {"a": 5.366, "c": 15.119}, "sites": [["Ba", "3a", 0, 0, 0], ["Pd", "3b", 0, 0, 0.5], ["F", "18f", 0.0118, 0.4331, 0.0921]], "relaxed_in": "r²SCAN", "starting_structure": "a calculated one from the Alexandria database"}, "values": {"mean_charges_e": {"Ba": 1.79, "Pd": 1.89, "F": -0.61}, "mean_basin_volumes_Å3": {"Ba": 25.9, "Pd": 10.3, "F": 14.9}}, "ground_state": {"method": "r²SCAN", "program": "our DFT code", "energy_above_hull_meV_per_atom": 55, "magnetic_order": "none"}, "notes_on_the_results": {"notes": ["The remaining notes are on the crystal's structure and ground state.", "The crystal lies 55 meV per atom above another structure of this formula, one built by analogy with a form of BaNiF₆, in space group R-3m."]}, "run_times": {"this_property": ["Our DFT code, r²SCAN single point with Bader charges (8 atoms, 7×7×7 k-mesh): 10 s on 4 vCPUs (AMD EPYC)."]}}